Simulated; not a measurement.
{"fragment": "N(CH3)3", "formula": "C3H9N", "face": "NiAl(110)", "about": "Part of a network of reactions for the thermal atomic layer deposition of NiAl on itself. The slab was cut from the crystal at rev-vdW-DF2's lattice (a = 2.881 Å), and is 6.2 Å thick, with its lowest 50% of atoms held and Al and Ni outermost. In rev-vdW-DF2 it had the lowest surface energy of 8 endings of 5 low-index faces that aren't polar, each in its smallest cell, at chemical potentials midway between those of the film's equilibria with its two neighbouring solids. In rev-vdW-DF2's tests of this slab with Cl, CO and an adatom, a finer k-mesh than the energies' moved an energy of adsorption by up to 0.02 eV (1.2%), a wider cell (where the site was the same) by 0.01 eV (1.1%), and more held layers by 0.04 eV (2.9%), where the percentages are of those energies' mean size.", "method": "Plane-wave PAW DFT. rev-vdW-DF2 made the structures and vibrations, from starts that learned potentials proposed, and r²SCAN+rVV10, optB88-vdW and RPBE are single points on those structures. optB88-vdW is close kin to rev-vdW-DF2, so their agreement shows little, and RPBE has no dispersion, so it binds large fragments too weakly. A star marks what is adsorbed. Each fragment is alone in its cell on a clean face, where a film that grows is crowded and rough. Energies are electronic, with no zero-point energy unless they say so. The slab is Al32Ni32, with its lowest 32 atoms held, in a cell of 0.94 nm² by 22.5 Å, with a dipole correction. Its k-mesh is 2×2 shifted for structures and 3×3 for energies, which are extrapolated from a Gaussian smearing of 0.2 eV. Each energy had a search for lower electronic states. rev-vdW-DF2's also tested for a magnet, and the other methods have spin only where it found one. Free molecules and solids were relaxed in rev-vdW-DF2 too, in cells and meshes of their own, and each method has one cutoff for them and the slab. Atoms count as bonded within 1.22 times the sum of their covalent radii plus 0.1 Å, and hollows of different stacking aren't told apart. Wavenumbers are with the slab held still, so by the reduced mass the stretch of a bond to one of its atoms is too low, by up to about half where that atom is much the lighter.", "search": "The learned potential PET-MAD relaxed 112 starts, which were made by docking it at random sites. It then tried 64 changes to the lowest. Another learned potential relaxed 144 more starts. DFT relaxed 4 of the proposed structures.", "known_errors": ["Against 9 binding energies of H, O and small molecules on Ru, Rh and Ir, derived from measurements, the mean absolute error was 0.33 eV (29% of the mean size) in rev-vdW-DF2, 0.49 (43%) in r²SCAN+rVV10, 0.33 (29%) in optB88-vdW and 0.29 (25%) in RPBE. In rev-vdW-DF2, all of them were too strong. RPBE's error is mostly that of NH₃ and two alkanes, which it binds too weakly or not at all. In rev-vdW-DF2, 7 differences between them of over 0.2 eV (0.61 on average) were 25% off, and 100% had the right sign. So rev-vdW-DF2 missed our pass mark (0.2 eV and 25%, with differences under 50% off and 85% right in sign). Trends between faces are barely tested. No measured case had a halogen, a precursor or a large ligand, or was on Mo or a compound.", "A random 75 early fragments were searched again, about three times as hard and from another seed. In rev-vdW-DF2 that found a state over 0.1 eV lower (3% of a mean formation energy) in 6 of them, by at most 0.8 eV. The larger ones among them had had about 50 to 65 starts on PET-MAD, where later ones have 112."], "adsorption_energy_eV": {"reaction": "N(CH3)3(g) → N(CH3)3*", "rev-vdW-DF2": -1.01, "r²SCAN+rVV10": -1.1, "optB88-vdW": -1.09, "RPBE": -0.15, "range": "0.95 eV, 113% of their mean size (0.09 eV without RPBE)", "signs": "agree"}, "formation_energy_eV": {"reaction": "3 CH4(g) + NH3(g) → N(CH3)3* + 3 H2(g)", "rev-vdW-DF2": 1.61, "r²SCAN+rVV10": 1.86, "optB88-vdW": 1.52, "RPBE": 3.02, "range": "1.50 eV, 75% of their mean size (0.34 eV without RPBE)", "signs": "agree"}, "desorption": {"about": "Whole, by detailed balance with an ideal gas, assuming that every collision sticks with no barrier, on 15 sites a nm². It may react sooner. The adsorbate's atoms vibrate harmonically on a rigid slab, with imaginary modes and those under 50 cm⁻¹ raised to that, which understates the entropy of what is loosely bound.", "°C": [200, 300, 400], "rev-vdW-DF2_zero_point_change_on_adsorbing_eV": 0.07, "free_energy_of_adsorption_at_10_Pa_eV": {"rev-vdW-DF2": [0.28, 0.53, 0.78], "r²SCAN+rVV10": [0.18, 0.43, 0.68], "optB88-vdW": [0.2, 0.45, 0.7]}, "log10_rate_constant_per_s": {"rev-vdW-DF2": [7.0, 8.6, 9.8], "r²SCAN+rVV10": [6.0, 7.8, 9.0], "optB88-vdW": [6.1, 7.9, 9.2], "range": [1.0, 0.8, 0.8]}, "unbound_at_this_structure_or_too_weakly_bound_for_a_rate_in": ["RPBE"]}, "in_rev-vdW-DF2": {"bonded": "N to 1 Al", "bonds_to_the_slab_Å": {"N5–Al(s)": [2.22]}, "own_bonds_Å": {"C1–N5": 1.48, "N5–C6": 1.48, "N5–C10": 1.48}, "bader_charge_e": -0.09, "bader_charges_e": {"C1": 0.28, "N5": -1.1, "C6": 0.28, "C10": 0.28}, "work_function_eV": {"clean": 4.89, "with_it": 3.67}, "largest_move_of_a_slab_atom_Å": 0.33, "wavenumbers_cm-1": "51 71 76 146 205 212 266 308 319 414 421 469 799 985 986 1029 1075 1076 1197 1227 1227 1381 1383 1414 1418 1420 1424 1442 1445 1451 2900 2901 2908 2984 2986 2988 3016 3017 3018", "poses_and_their_eV_above_it_on_the_structures_mesh": [["N to 1 Al", 0.0], ["no bond to the slab", 0.49]], "structure_Å": "C1 0.00 0.00 3.06; H2 -0.06 0.01 4.16; H3 0.96 0.44 2.74; H4 -0.82 0.60 2.63; N5 -0.10 -1.39 2.55; C6 1.04 -2.17 3.07; H7 0.97 -3.21 2.70; H8 1.04 -2.17 4.17; H9 1.98 -1.74 2.70; C10 -1.36 -1.98 3.06; H11 -2.22 -1.44 2.63; H12 -1.42 -3.03 2.75; H13 -1.38 -1.93 4.16; Al(s) -0.09 -1.39 0.33"}, "run_times": ["a search for a fragment's poses with the learned potential PET-MAD (77 atoms): 377 s on 16 vCPUs (AMD EPYC).", "relaxations with a learned potential, and not DFT (77 atoms): 13 s on one shared H100.", "rev-vdW-DF2 relaxation of a slab, 5 runs (64 to 77 atoms): 23 to 232 s each on 16 vCPUs (AMD EPYC).", "rev-vdW-DF2 single point on a slab, with a search for lower electronic states, 3 runs (64 to 77 atoms): 11 to 231 s each on 16 vCPUs (AMD EPYC).", "r²SCAN+rVV10 single point on a slab, with a search for lower electronic states, 2 runs (64 to 77 atoms): 71 to 120 s each on 16 vCPUs (AMD EPYC).", "optB88-vdW single point on a slab, with a search for lower electronic states, 2 runs (64 to 77 atoms): 18 to 37 s each on 16 vCPUs (AMD EPYC).", "RPBE single point on a slab, with a search for lower electronic states, 2 runs (64 to 77 atoms): 17 to 40 s each on 16 vCPUs (AMD EPYC).", "rev-vdW-DF2 force constants of an adsorbate by finite differences in the DFT code, 3 runs (77 atoms): 334 to 339 s each on 16 vCPUs (AMD EPYC)."]}